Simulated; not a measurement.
{"formula": "C8H4ClN2OTl", "space_group": "P2_1/c", "property": "refractive index and optical absorption", "method": {"name": "r²SCAN+rVV10 by independent particles, moved to HSE06's gap, without excitons, local fields, phonons or spin–orbit coupling", "program": "dft", "known_error": "In our tests on 54 crystals with direct gaps over 1.2 eV, it missed the refractive index measured below the gap by 3% on average, while Abbe numbers were about a quarter too high, and absorption near the edge was often only half the measured."}, "notes": ["Local fields would lower the index and the absorption most for light polarised perpendicular to its chains. If p, d or f levels of Tl form a band edge, spin–orbit coupling mixes them, which can brighten a weak or forbidden transition, though not one that parity forbids.", "The onsets share the error of HSE06's gap. In our tests on 150 semiconductors to which it gave 1 to 4 eV, HSE06 missed the measured gap by 0.3 eV on average, and was up to about 1 eV too narrow in ionic ones.", "In our tests on five halides of Tl or Pb, HSE06's gap with the coupling was 0.4 to 1.0 eV narrower than the measured one.", "The remaining notes are on the crystal's structure and ground state.", "The gap in r²SCAN+rVV10 is typically 20 to 30% too narrow, by our tests."], "structure": {"cell": {"a": 3.709, "b": 10.909, "c": 20.762, "beta": 95.99}, "sites": [["Tl", "4e", 0.2455, 0.1208, 0.4272], ["C", "4e", 0.0215, 0.2302, 0.5965], ["C", "4e", 0.12, 0.1446, 0.1175], ["C", "4e", 0.1393, 0.106, 0.182], ["C", "4e", 0.1824, 0.1265, 0.6293], ["C", "4e", 0.2045, 0.059, 0.0713], ["C", "4e", 0.243, 0.5121, 0.7003], ["C", "4e", 0.3032, 0.5599, 0.5886], ["C", "4e", 0.3262, 0.595, 0.6533], ["O", "4e", 0.2483, 0.5994, 0.9776], ["N", "4e", 0.1902, 0.7131, 0.9574], ["N", "4e", 0.3123, 0.0355, 0.6494], ["H", "4e", 0.1966, 0.0887, 0.0214], ["H", "4e", 0.2586, 0.5379, 0.7508], ["H", "4e", 0.3647, 0.6243, 0.5515], ["H", "4e", 0.4128, 0.6868, 0.6679], ["Cl", "4e", 0.0223, 0.2064, 0.2414]], "relaxed_in": "r²SCAN+rVV10", "starting_structure": "a measured one from the Crystallography Open Database"}, "values": {"refractive_index_at_long_wavelengths": 1.95, "electronic_permittivity": 3.79, "refractive_index_at_589_nm": 2.03, "refractive_index_at_589_nm_by_polarisation": {"at 16° from a": 1.8, "at 22° from c": 2.13, "along b": 2.14}, "birefringence_at_long_wavelengths": 0.307, "birefringence_at_589_nm": 0.343, "abbe_number": 15, "onset_of_direct_absorption_at_1_per_μm_eV": 3.58, "onset_above_band_gap_eV": 0.03, "onset_of_direct_absorption_at_10_per_μm_eV": 3.69, "direct_absorption_at_589_nm_per_μm": 0, "efficiency_of_an_ideal_solar_cell_0.5_μm_thick_by_direct_absorption_percent": 1.0}, "ground_state": {"method": "r²SCAN+rVV10", "program": "dft", "energy_above_hull_meV_per_atom": 450, "magnetic_order": "none"}, "notes_on_the_results": {"notes": ["Every transition is moved up by 0.92 eV, which makes the least direct gap 3.58 eV, as in HSE06. The band gap in HSE06 is 3.55 eV, and without phonons nothing is absorbed between the two.", "The transition across r²SCAN+rVV10's least direct gap, at Γ, is weak: its Kane energy 2|p|²/m is 0.36 eV, as a mean over polarisations. Several states lie at each end, and the Kane energy is summed over those at one end. The first transition at that point whose mean Kane energy is 1 eV or more lies 0.27 eV higher.", "The polarisations' onsets lie close together: their spread, from where one reaches 1 per μm to where all do, is 0.02 eV.", "Up to 11 eV, the mean ε₂, smoothed by 0.1 eV, has peaks of 3.5 at 3.9 eV, 5.6 at 6.0 eV and 2.7 at 8.4 eV.", "The remaining notes are on the crystal's structure and ground state.", "Its volume ends 5% smaller than in the measured structure from which it began. The calculation leaves out thermal and zero-point expansion."]}, "run_times": {"this_property": ["HSE06 single point with band energies (68 atoms, 10 k-points, bands at 7 k-points): 52 s on 32 vCPUs (AMD EPYC).", "r²SCAN+rVV10 single point with independent-particle optics (68 atoms, 24 k-points, 330 bands, k·p interpolation between the k-points): 58 s on 16 vCPUs (AMD EPYC).", "r²SCAN+rVV10 single point with independent-particle optics (68 atoms, 24 k-points, 1 k-point for the optics, 101 empty bands): 47 s on 16 vCPUs (AMD EPYC).", "Together these used 56 vCPU-minutes."]}}